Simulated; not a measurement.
{"formula": "AcScPuO6", "space_group": "P-31c", "property": "relaxed structure and formation energy", "method": {"name": "r²SCAN+U (U = 1 eV on Pu)", "program": "dft", "known_error": "On 18 oxides and halides of Np and Pu in our tests, each left out of the fit of its elements' energies, it missed measured formation enthalpies by 0.04 eV per atom on average, but, partly against estimated enthalpies, it put some halides 0.05 to 0.27 too low."}, "notes": ["A learned potential took the relaxation's first steps, and DFT finished it. No distortion of lower symmetry was looked for, except any that an order of spins or orbitals brings, so the crystal may be unstable against one.", "The values with spin–orbit coupling rest on a further run, with no atom moved and the spins started along c. All the others leave it out.", "The hull is built from a list of measured and predicted phases of these elements, in the same method. Most of those were relaxed by a learned potential and then loosely by DFT, which in a few left the potential's cell as it was.", "The energies of the metals with a U, and of O₂, F₂ and Cl₂, each have a shift that is fitted to measured formation enthalpies.", "The density takes Pu's mass number as 244.", "The formation energy is relative to hcp Sc (ferromagnetic in r²SCAN, unlike the real metal; the moments lower that metal by about 40 meV per Sc atom), fcc Ac, Pu's fitted energy and O₂'s fitted energy.", "Our list of phases has no other structure of this formula, so none was compared.", "The moments on plutonium are the spins alone, without the orbital moment, which opposes the spin and is usually as large or larger. The real moments on plutonium, and their order, may be quite different, or they may vanish.", "Actinium and plutonium have no stable isotopes, so this crystal is radioactive.", "The formation energy isn't corrected for spin–orbit coupling.", "In our tests on NpO₂ and PuO₂, the gap in r²SCAN+U was 0.9 to 1.4 eV too narrow (against the measured gaps in McCleskey et al., J. Appl. Phys. 113, 013515, 2013).", "With spin–orbit coupling a gap in r²SCAN+U is usually too narrow, so it needn't be nearer the real one than the gap without.", "r²SCAN+U can choose the wrong magnetic order, or give one to a crystal that really has none."], "caution": "Some of these results are doubtful; see the notes after them.", "values": {"formation_energy_eV_per_atom": -3.326, "energy_above_hull_meV_per_atom": 65, "band_gap_eV": 1.32, "gap_is_direct": true, "least_direct_gap_eV": 1.32, "density_g_per_cm3": 7.21, "volume_Å3_per_atom": 15.66, "magnetic_order": "ferromagnetic", "kind_of_order_is_decided_in_this_method": false, "net_moment_μB_per_formula_unit": 2.0, "band_gap_with_spin_orbit_eV": 1.03, "dimensions_of_bonding": 3, "is_polar": false, "nearest_neighbours_Å": {"Pu–O": 2.06, "Sc–O": 2.11, "Ac–O": 2.55}, "neighbours": {"Sc": "6 O at 2.11 Å [ScO₆ octahedron, angles 79 to 94°]", "Ac": "6 O at 2.55 Å [AcO₆ octahedron]", "Pu": "6 O at 2.06 Å [PuO₆ octahedron, angles 81 to 93°]", "O": "1 Pu at 2.06 Å, 1 Sc at 2.11 Å and 1 Ac at 2.55 Å"}, "shortest_distances_of_other_pairs_Å": {"Sc–Pu": 3.2}, "lowest_mixture_of_other_formulas": [{"formula": "AcPuO4", "space_group": "C2/c", "share_of_atoms": 0.667, "formation_energy_eV_per_atom": -3.441, "structure_is_from": "our own calculations"}, {"formula": "Sc2O3", "space_group": "Ia-3", "share_of_atoms": 0.278, "formation_energy_eV_per_atom": -3.946, "structure_is_from": "the Materials Project"}, {"formula": "O2", "share_of_atoms": 0.056}], "energy_above_that_mixture_meV_per_atom": 65}, "structure": {"cell": {"a": 5.551, "c": 10.563}, "sites": [["Sc", "2c", "1/3", "2/3", 0.25], ["Ac", "2b", 0, 0, 0], ["Pu", "2d", "2/3", "1/3", 0.25], ["O", "12i", 0.0067, 0.3722, 0.6438]], "relaxed_in": "r²SCAN+U (U = 1 eV on Pu)", "before_relaxation": {"source": "a calculated one from the Alexandria database", "space_group": "P-31c", "cell": {"a": 5.591, "c": 10.565}, "sites": [["Sc", "2c", "1/3", "2/3", 0.25], ["Ac", "2b", 0, 0, 0], ["Pu", "2d", "2/3", "1/3", 0.25], ["O", "12i", 0.0075, 0.3697, 0.6442]]}}, "notes_on_the_results": {"notes": ["Through its 6 O, Sc shares edges with 3 Pu, and corners with 6 Ac. Through its 6 O, Ac shares corners with 6 Sc and 6 Pu. Through its 6 O, Pu shares edges with 3 Sc, and corners with 6 Ac.", "The magnetic order is undecided, since the lowest states are too close to rank with confidence.", "The gap depends on the order: in r²SCAN+U and on the same k-points, another state, with opposed spins and no net moment, has a gap that is 0.07 eV wider.", "Occupations of the f shells' natural orbitals, out of 1 for each spin, with U = 1 eV on Pu: Pu, majority 0.99, 0.98, 0.47 × 2, 0.36, 0.18 × 2 and minority 0.29, 0.25 × 2, 0.14 × 2, 0.09, 0.01. These 5f orbitals are found without spin–orbit coupling, which would mix them, so the real states are combinations of them.", "The electrons with a U may settle in several states, and this is the lowest that a search found in this cell.", "The band gap is direct, at Γ. Both edges of the gap belong to the majority spin."]}, "run_times": {"relaxation_and_ground_state": ["The learned potential PET-OMat, first guess at the structure, which DFT may not use (18 atoms): 6 s on 4 vCPUs (Intel Xeon).", "r²SCAN+U single point, 8 runs (18 atoms): from 6 s (48 k-points, light settings) to 41 s (48 k-points, spin-polarised) on 4 vCPUs, summing to 3.3 min.", "r²SCAN+U single point, 7 runs (spin-polarised): from 14 s to 75 s (both of those: 36 atoms, 32 k-points, light settings) on 16 vCPUs, summing to 4.6 min.", "r²SCAN+U search for the lowest filling of the orbitals, 2 runs (18 atoms, 12 k-points, spin-polarised, light settings): 10 s to 1.9 min each on 4 vCPUs (AMD EPYC).", "r²SCAN+U relaxation (18 atoms, 48 k-points, spin-polarised, 6 steps): 77 s on 16 vCPUs (Intel Xeon).", "r²SCAN+U single point with band energies, 2 runs (18 atoms, 196 k-points, spin-polarised): 24 s (bands at 36 k-points) and 34 s (bands at 3 k-points) on 16 vCPUs.", "r²SCAN+U single point with band energies (18 atoms, 32 k-points, bands at 11 k-points, spin-polarised): 73 s on 4 vCPUs (Intel Xeon).", "r²SCAN+U+SOC single point with band energies, 2 runs (18 atoms, 32 k-points): 93 s (bands at 11 k-points) and 5.6 min (with a search for the band edges over many further k-points) on 16 vCPUs (Intel Xeon).", "Together these used 4.2 vCPU-hours."]}}